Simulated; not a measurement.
{"formula": "C10H8N2", "space_group": "P2_1/c", "property": "orbital make-up of the electronic states", "method": {"name": "r²SCAN+rVV10, with Löwdin's projections of the states", "program": "our DFT code", "known_error": "In our tests on 61 crystals, our DFT code and VASP agreed within 0.05 eV on a centre and 1 point on a share nine times in ten, but another choice of orbitals often changes a share by 10 to 60% of itself, and typically moves a centre by 0.1 eV, or by 0.3 for an early metal's d and 0.7 for a metal's p."}, "notes": ["Our DFT code projects the states on free atoms' orbitals, made orthogonal by Löwdin's method, and our own script averages over energy, so counts and shares are approximate.", "A shell's centre is the mean energy of the middle 80% of its filled states, over all its element's atoms, and its marks are the means around their 10% and 90% points. Its count includes its share of the bonds, so a formally empty shell has one too.", "Energies are from the valence-band top, and states are counted down to −12 eV. A shell may have gaps between its marks, so its centre is a mean and needn't be a level. Weight in a distant band can pull a mark far out, and the centre too.", "The shares of the highest filled and the lowest empty state are means over any states that are degenerate with them. Those within 0.3 eV can differ, since a flatter band nearby can outweigh that state.", "The rest of the states lies in shells that aren't named, such as most elements' outer s, or in no orbital, as between the atoms.", "The remaining notes are on the crystal's structure and ground state.", "In a crystal of molecules, the gap in r²SCAN+rVV10 was typically 35 to 45% narrower than by G₀W₀ in our tests."], "caution": "Some of these results are doubtful; see the notes after them.", "values": {"filled_shells": {"C 2p": {"electrons_per_atom": 2.7, "centre_eV": -4.17, "lower_mark_eV": -8.5, "upper_mark_eV": -0.9}, "H 1s": {"electrons_per_atom": 0.7, "centre_eV": -4.97, "lower_mark_eV": -10.3, "upper_mark_eV": -2.8}, "N 2p": {"electrons_per_atom": 3.0, "centre_eV": -4.26, "lower_mark_eV": -8.2, "upper_mark_eV": -2.5}}, "shares_within_0.3_eV_of_the_valence_band_top_percent": {"C 2p": 89, "H 1s": 6, "N 2p": 4, "the rest": 1}, "shares_within_0.3_eV_of_the_conduction_band_bottom_percent": {"C 2p": 92, "N 2p": 3, "H 1s": 2, "the rest": 3}, "shares_of_the_highest_filled_state_percent": {"C 2p": 89, "H 1s": 10, "N 2p": 1, "the rest": 1}, "shares_of_the_lowest_empty_state_percent": {"C 2p": 92, "N 2p": 3, "H 1s": 2, "the rest": 3}}, "structure": {"cell": {"a": 3.834, "b": 9.19, "c": 11.444, "beta": 92.13}, "sites": [["C", "4e", 0.0138, 0.1488, 0.4646], ["C", "4e", 0.03, 0.1964, 0.9257], ["C", "4e", 0.1314, 0.6098, 0.9306], ["C", "4e", 0.1441, 0.0356, 0.3965], ["C", "4e", 0.4167, 0.104, 0.2043], ["H", "4e", 0.0864, 0.6836, 0.6623], ["H", "4e", 0.1061, 0.6259, 0.5146], ["H", "4e", 0.2411, 0.6933, 0.8761], ["H", "4e", 0.2998, 0.1586, 0.9224], ["N", "4e", 0.2928, 0.0701, 0.2923]], "relaxed_in": "r²SCAN+rVV10", "starting_structure": "a measured one from the Crystallography Open Database"}, "ground_state": {"method": "r²SCAN+rVV10", "program": "our DFT code", "energy_above_hull_meV_per_atom": 323, "magnetic_order": "none"}, "notes_on_the_results": {"notes": ["What a shell has below the lowest energy that is counted, as in the 2s bands of N, O and F, is left out, so its count can be short. That limit may run through a band here, so the marks and centres of H 1s may depend on it.", "The remaining notes are on the crystal's structure and ground state.", "Its volume ends 6% smaller than in the measured structure from which it began. The calculation leaves out thermal and zero-point expansion."]}, "run_times": {"this_property": ["Our DFT code, r²SCAN+rVV10 single point with density of states (40 atoms, 63 k-points, 450-point k-mesh for the density of states): 90 s on 16 vCPUs (Intel Xeon)."]}}